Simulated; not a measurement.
{"reaction": "[MoO(OH)(H₂O)₄]²⁺ + H⁺ + e⁻ ⇌ [MoO(H₂O)₅]²⁺", "what": "Reduction of Mo(V) with only water's ligands, at a net charge of +2, to Mo(IV), with a proton for each electron", "about": "An equilibrium in water at 25 °C and infinite dilution, of the sort that decides what wet etches, cleans and polishes dissolve and keep in solution. A complex here has one central atom, and is given in its lowest form found, with whatever number of bound waters that has. Ions and ligands are crossed to fill series, so many of these species would really precipitate, polymerise or react further, or form too slowly to be seen, and none of that is considered.", "series": ["Reduction of M(V) with only water's ligands, at a net charge of +2, to M(IV), with a proton for each electron", "Reduction of Mo(V) with only water's ligands, at a net charge of q, to Mo(IV), with a proton for each electron"], "method": {"solvent": "There are two models of the water, both inside a continuum. The fuller one gives each solute 12 explicit outer waters, beyond any that are bound to its centre. The other has no outer waters. The continuum has no hydrogen bonds, and hydrates small or highly charged ions too weakly, so without outer waters a reaction that neutralises charge is often too favourable by many powers of ten.", "structures": "The learned potential OrbMol-v2, with a cheap continuum and corrections from DFT, searched the number of bound waters, the donors, the protons' places, the shape and the conformation. The lowest forms were then relaxed in B3LYP-D4 by PySCF, in C-PCM water with SMD's radii, with def2-SVP on H to F, def2-TZVP on heavier atoms (less the main groups' f functions), and diffuse functions on N, chalcogens and halogens. They were ranked by their free energy in ωB97M-V, the main method, less 8 kJ/mol for each bound water, which is our estimate of its gain from outer waters. The lowest was given outer waters, as were any close second and any likely form with one or two more bound waters, which may last only among outer ones. The lowest of those was then taken, by that method and the potential's vibrations, or by DFT's own where those were in doubt. It's used in every method. The model with no outer waters uses the form from which that cluster was begun, which needn't be its own lowest. Except under its clusters, a species is described below as it is with no outer waters.", "outer_waters": "The learned potential searched about 250 arrangements of the outer waters on that form, and B3LYP-D4 relaxed the whole of the likeliest cluster in which the solute keeps its protons and ligands. Its vibrations are from one-sided differences of DFT's forces, less the potential's estimate of their anharmonic error. A solute X has the chemical potential of X(H₂O)₁₂, less that of (H₂O)₁₂ at a twelfth of the liquid's concentration. One minimum so stands for the liquid's many arrangements. Bound waters may come off as it relaxes, which leaves more than 12 outer ones, and those further ones are subtracted at water's own chemical potential. The solute's conformation isn't searched again among the waters, so it may keep an inner hydrogen bond that they would really open. A free ligand, or an ion with only water's ligands, usually has the mean of two or three independent searches. Any CCSD(T) value with outer waters is ωB97M-V's, plus what CCSD(T) changes in the reaction without them, in which each proton is for this counted as H₃O⁺ less H₂O. There is none if a species has another form among the waters.", "free_energies": "All methods share the terms for nuclear motion: a rigid rotor with B3LYP-D4's unscaled harmonic vibrations, from differences of its forces, with Grimme's free-rotor entropy for modes under about 100 cm⁻¹. Small imaginary wavenumbers, which waters' nearly free turns often give, count as real. The terms include the spin's multiplicity and the symmetry number, which for a complex and its clusters is that of its donors on the nearest ideal polyhedron, halved if it's chiral and its ligand isn't. A linear complex has the whole molecule's, if that is larger. Other forms, conformers and orbital degeneracy aren't counted. Solutes are at 1 mol/L, and water is the pure liquid.", "stand_ins": "So it searched again, with a closed-shell element standing in for the centre, for the outer waters of [MoO(OH)(H₂O)₄]²⁺, and for the outer waters of [MoO(H₂O)₅]²⁺. DFT relaxed both results with the real element, and the second was taken if it was clearly lower or a new form.", "energies": "Final energies are single points by PySCF, in the def2-TZVPD basis with density fitting, in SMD's continuum of water at 25 °C, with SMD18's radii for Br and I and at least 2 Å for each metal. Elements past Kr have def2's scalar-relativistic core potentials, and there is no other relativity, no spin–orbit coupling and no counterpoise correction. The second continuum is C-PCM, with 1.2 times the van der Waals radii (1.32 Å for H, and at least 2.4 Å for metals) and no surface tensions. The values in a vacuum are on the same structures. There most ions with two or more negative charges don't bind their last electrons, which only the basis holds in. Open shells are unrestricted. Several fillings of the centre's open shell were tried where its levels lie close.", "water": "With outer waters, a water molecule's chemical potential is the step from (H₂O)₁₂ to (H₂O)₁₃, by the means of about 16 searches of each. Without them, it's that of one molecule in the continuum, at 55.34 mol/L.", "electrons": "The electron is at the standard hydrogen electrode, with H₂ gas at 1 bar calculated in the same method.", "properties": "Charges, spins and Wiberg's bond orders are of ωB97M-V's orbitals in SMD, in intrinsic atomic orbitals that are built on the free atoms' Hartree–Fock orbitals. The frontier levels are that calculation's too, where the lowest empty one is often a diffuse state, and the dipole is about the centre of mass.", "tests": "Of 464 species that were searched again with twice the starts, 13 came out over 14 kJ/mol lower with outer waters, which is 2.5 powers of ten in a constant, and 13 as much higher. The largest fall was 25 kJ/mol. Of 925 searches of outer waters on ions that had several, 1 ended over 25 kJ/mol above their middle one, or the lower of two. Such a stray is left out, but wouldn't be noticed in a complex with a ligand, which nearly always has only one. In 189 reactions with no outer waters, ωB97M-V/def2-QZVPPD was 2.9 kJ/mol from the main method on average (4.2% of their free energies' mean size). In 189 reactions with no outer waters, ωB97M-V by Psi4 was 0.9 kJ/mol from the main method on average (1.3% of their free energies' mean size).", "runs": "The runs below include those on rival forms, whose warnings needn't apply to the forms that are used."}, "doubts": ["Some of these results are doubtful; see the notes after them."], "results": [{"model": "with 12 outer waters", "equation": "[MoO(OH)(H₂O)₄]²⁺ + H⁺ + e⁻ ⇌ [MoO(H₂O)₅]²⁺", "known_error": "Against 76 potentials that were measured, or follow from measured constants, ωB97M-V's values with 12 outer waters were 0.20 V off on average (34% of their mean size), with a mean error of +0.12. The other methods' average misses were: PBE0-D3(BJ) 0.19, r²SCAN-D4 0.31, CCSD(T) 0.08 (on 12). Between like-charged cases that differ only in the ion or the ligand, the 104 changes were off by 35% of their measured mean size, and 96% of the 83 of 0.2 V or more had the right sign. Within one oxidation state, the 46 changes were off by 14% of their measured mean size, and 100% of the 35 of 0.2 V or more had the right sign. The check of ωB97M-V, whose marks were 0.3 V, 50% and 85%, was passed. For the 7 with this case's charges, the mean error was +0.11, with a standard deviation of 0.21. For the 47 with only water's ligands, the mean error was +0.14, with a standard deviation of 0.27. Too few have this ion to give an error for those.", "scatter": "Independent searches of one solute's outer waters scatter by about 6 kJ/mol, which here is a standard deviation of about 0.05 in the value.", "standard potential against the hydrogen electrode, in V": {"ωB97M-V": 0.18, "PBE0-D3(BJ)": -0.13, "r²SCAN-D4": -0.58}, "agreement": "The 3 methods differ in sign, and span 0.76, or 422% of ωB97M-V's value. They share the structures and the model of the water, whose errors aren't in that spread."}, {"model": "with no outer waters", "equation": "[MoO(OH)(H₂O)₄]²⁺ + H⁺ + e⁻ ⇌ [MoO(H₂O)₅]²⁺", "known_error": "Against 76 potentials that were measured, or follow from measured constants, ωB97M-V's values with no outer waters were 0.47 V off on average (83% of their mean size), with a mean error of +0.43. The other methods' average misses were: PBE0-D3(BJ) 0.36, r²SCAN-D4 0.27, LC-ωPBE-D3(BJ) 0.44, CCSD(T) 0.29 (on 12). Between like-charged cases that differ only in the ion or the ligand, the 104 changes were off by 29% of their measured mean size, and 99% of the 83 of 0.2 V or more had the right sign. Within one oxidation state, the 46 changes were off by 18% of their measured mean size, and 100% of the 35 of 0.2 V or more had the right sign. The check of ωB97M-V, whose marks were 0.3 V, 50% and 85%, was missed. For the 7 with this case's charges, the mean error was +0.40, with a standard deviation of 0.06. For the 47 with only water's ligands, the mean error was +0.43, with a standard deviation of 0.37. Too few have this ion to give an error for those.", "standard potential against the hydrogen electrode, in V": {"ωB97M-V": 0.45, "PBE0-D3(BJ)": 0.18, "r²SCAN-D4": -0.25, "LC-ωPBE-D3(BJ)": 0.32}, "agreement": "The 4 methods differ in sign, and span 0.70, or 156% of ωB97M-V's value. They share the structures and the model of the water, whose errors aren't in that spread.", "in_another_continuum": {"ωB97M-V in C-PCM": 0.61}}], "change_per_unit_of_pH_V": -0.059, "free_energy's_parts_kJ_per_mol, with H₂ as the reductant": {"ωB97M-V energy in a vacuum": -91.6, "ωB97M-V SMD solvation": 10.8, "B3LYP-D4 nuclear motion, with spin and symmetry": 37.1, "total with no outer waters": -43.7, "ωB97M-V change to the model with outer waters": 26.1, "total with 12 outer waters": -17.6}, "species": [{"species": "[MoO(OH)(H₂O)₄]²⁺", "spin": "doublet", "spins_tried": ["doublet"], "ωB97M-V_⟨S²⟩": 0.757, "coordination_number": 6, "shape": "distorted octahedral", "opposite_each_other": ["H₂O and H₂O", "H₂O and O", "H₂O and OH"], "bonds_to_the_centre": [{"donor": "O", "B3LYP-D4_lengths_Å": [1.663], "ωB97M-V_bond_orders": [2.04]}, {"donor": "OH", "B3LYP-D4_lengths_Å": [1.886], "ωB97M-V_bond_orders": [0.9]}, {"donor": "H₂O", "B3LYP-D4_lengths_Å": [2.085, 2.088, 2.197, 2.273], "ωB97M-V_bond_orders": [0.4, 0.4, 0.3, 0.23]}], "ωB97M-V_charges_e": {"Mo": 1.86, "OH": -0.35, "H₂O, on average": 0.23, "O": -0.43}, "ωB97M-V_spin_on_the_centre": 1.01, "most_positive_proton": {"on": "O", "ωB97M-V_charge_e": 0.464, "B3LYP-D4_bond_length_Å": 0.975}, "ωB97M-V_levels_eV": {"highest filled": -10.35, "lowest empty": -1.22}, "ωB97M-V_dipole_D": 12.76, "ωB97M-V_SMD_solvation_energy_kJ_per_mol": -1037.6, "B3LYP-D4_zero_point_energy_kJ_per_mol": 304.8, "symmetry_number": 1, "searched": {"relaxations by the learned potential": 264, "constitutions ranked by DFT": 6, "forms that DFT began to relax": 6}, "B3LYP-D4_harmonic_wavenumbers_cm⁻¹": "84 101 116 136 155 166 167 187 190 212 233 239 271 286 308 316 328 343 388 420 467 470 611 653 688 721 748 909 1025 1575 1582 1591 1596 3686 3689 3719 3723 3727 3765 3765 3798 3802", "B3LYP-D4_atoms_Å": "Mo 0.000 0.000 0.000; O -1.436 1.222 0.037; O 0.821 0.918 1.911; O 1.232 1.466 -0.826; O -1.112 -1.143 1.348; O 1.790 -1.193 0.449; O -0.201 -0.939 -1.358; H -1.384 2.092 -0.399; H 1.756 1.184 1.943; H 0.632 0.473 2.755; H 0.950 2.399 -0.853; H 2.196 1.438 -0.678; H -0.667 -1.741 1.977; H -1.901 -0.769 1.782; H 2.122 -1.256 1.361; H 1.847 -2.083 0.059", "its_clusters_with_outer_waters": [{"hydrogen_bonds_given_to_the_outer_waters": 9, "hydrogen_bonds_taken_from_them": 2, "ωB97M-V_charge_on_them_e": 0.77, "B3LYP-D4_bonds_to_the_centre_Å": {"O": [1.675], "OH": [1.915], "H₂O": [2.059, 2.076, 2.164, 2.26]}, "ωB97M-V_chemical_potential_less_that_with_no_outer_waters_kJ_per_mol": -69.9}, {"hydrogen_bonds_given_to_the_outer_waters": 8, "hydrogen_bonds_taken_from_them": 1, "ωB97M-V_charge_on_them_e": 0.8, "B3LYP-D4_bonds_to_the_centre_Å": {"O": [1.673], "OH": [1.917], "H₂O": [2.048, 2.061, 2.121, 2.356]}, "ωB97M-V_chemical_potential_less_that_with_no_outer_waters_kJ_per_mol": -72.0}, {"hydrogen_bonds_given_to_the_outer_waters": 9, "hydrogen_bonds_taken_from_them": 1, "ωB97M-V_charge_on_them_e": 0.79, "B3LYP-D4_bonds_to_the_centre_Å": {"O": [1.671], "OH": [1.923], "H₂O": [2.066, 2.069, 2.107, 2.319]}, "ωB97M-V_chemical_potential_less_that_with_no_outer_waters_kJ_per_mol": -70.8}], "the_first_cluster's_B3LYP-D4_atoms_Å": "Mo 0.000 0.000 0.000; O -1.661 0.949 -0.073; O 0.414 1.042 1.962; O 0.990 1.664 -0.749; O -0.927 -1.351 1.248; O 1.898 -0.831 0.625; O 0.053 -0.881 -1.424; H -1.742 1.891 0.223; H 1.081 1.769 2.028; H -0.378 1.311 2.499; H 0.741 2.597 -0.404; H 1.991 1.586 -0.731; H -0.385 -1.999 1.795; H -1.765 -1.092 1.767; H 2.076 -0.802 1.613; H 1.985 -1.805 0.379; O -2.018 3.370 1.132; H -2.074 2.911 2.004; H -2.842 3.867 1.023; O 0.580 -3.000 2.634; H 1.191 -2.356 3.066; H 0.176 -3.525 3.343; O 2.183 -0.896 3.257; H 3.061 -0.793 3.705; H 1.659 -0.105 3.465; O 0.477 3.991 0.211; H -0.429 3.896 0.589; H 1.083 3.901 0.977; O -1.845 1.688 3.266; H -1.869 1.870 4.217; H -2.376 0.863 3.117; O 4.619 -0.734 4.444; H 5.249 -0.171 3.968; H 4.602 -0.372 5.345; O 1.910 -3.429 0.242; H 1.471 -3.561 1.111; H 2.770 -3.871 0.316; O -4.261 -2.439 4.152; H -3.843 -3.314 4.119; H -4.229 -2.190 5.089; O 3.559 1.081 -0.609; H 3.281 0.290 -0.102; H 4.094 1.606 0.006; O -3.057 -0.612 2.518; H -3.667 -0.439 1.759; H -3.493 -1.276 3.107; O -4.187 -0.051 0.117; H -3.295 0.339 -0.063; H -4.809 0.688 0.033; O 2.228 3.063 2.185; H 2.383 3.412 3.077; H 3.110 2.861 1.831"}, {"species": "[MoO(H₂O)₅]²⁺", "spin": "singlet", "spins_tried": ["triplet", "singlet"], "coordination_number": 6, "shape": "distorted octahedral", "opposite_each_other": ["H₂O and H₂O", "H₂O and H₂O", "H₂O and O"], "bonds_to_the_centre": [{"donor": "O", "B3LYP-D4_lengths_Å": [1.669], "ωB97M-V_bond_orders": [2.06]}, {"donor": "H₂O", "B3LYP-D4_lengths_Å": [2.109, 2.109, 2.117, 2.119, 2.362], "ωB97M-V_bond_orders": [0.37, 0.37, 0.37, 0.36, 0.18]}], "ωB97M-V_charges_e": {"Mo": 1.48, "H₂O, on average": 0.21, "O": -0.52}, "most_positive_proton": {"on": "O", "ωB97M-V_charge_e": 0.449, "B3LYP-D4_bond_length_Å": 0.973}, "ωB97M-V_levels_eV": {"highest filled": -8.627, "lowest empty": 0.321}, "ωB97M-V_dipole_D": 14.2, "ωB97M-V_SMD_solvation_energy_kJ_per_mol": -1026.8, "B3LYP-D4_zero_point_energy_kJ_per_mol": 335.9, "symmetry_number": 4, "searched": {"relaxations by the learned potential": 660, "constitutions ranked by DFT": 28, "forms that DFT began to relax": 23}, "other_forms": [{"form": "[Mo(OH)₂(H₂O)₄]²⁺", "spin": "triplet", "shape": "octahedral", "donors": {"H₂O": 4, "OH": 2}, "free_energy_above_it_with_no_outer_waters_kJ_per_mol": {"ωB97M-V": 27.3, "PBE0-D3(BJ)": 6.1, "r²SCAN-D4": -10.5, "LC-ωPBE-D3(BJ)": 8.5}}], "B3LYP-D4_harmonic_wavenumbers_cm⁻¹": "60 106 113 135 140 157 180 184 228 233 240 252 267 276 289 307 326 328 342 354 419 435 438 442 510 657 696 725 730 1012 1576 1589 1591 1596 1601 3716 3718 3718 3721 3747 3790 3794 3794 3798 3824", "B3LYP-D4_atoms_Å": "Mo 0.000 0.000 0.000; O -0.952 -1.802 0.540; O 0.582 1.635 -1.198; O -1.821 1.005 0.403; O 1.503 -1.145 -0.955; O -1.130 -0.524 -2.007; O 0.801 0.361 1.419; H -2.071 1.828 -0.052; H 2.006 -0.807 -1.715; H -1.261 0.198 -2.644; H -0.656 -2.672 0.222; H -0.015 2.374 -1.409; H -1.904 -1.858 0.730; H 1.429 -2.110 -1.054; H 1.229 1.557 -1.920; H -1.988 -0.974 -1.938; H -2.639 0.519 0.606", "its_clusters_with_outer_waters": [{"hydrogen_bonds_given_to_the_outer_waters": 10, "hydrogen_bonds_taken_from_them": 1, "ωB97M-V_charge_on_them_e": 0.65, "B3LYP-D4_bonds_to_the_centre_Å": {"O": [1.677], "H₂O": [2.113, 2.118, 2.12, 2.122, 2.43]}, "ωB97M-V_chemical_potential_less_that_with_no_outer_waters_kJ_per_mol": -46.0}, {"hydrogen_bonds_given_to_the_outer_waters": 10, "hydrogen_bonds_taken_from_them": 1, "ωB97M-V_charge_on_them_e": 0.72, "B3LYP-D4_bonds_to_the_centre_Å": {"O": [1.68], "H₂O": [2.111, 2.119, 2.123, 2.124, 2.39]}, "ωB97M-V_chemical_potential_less_that_with_no_outer_waters_kJ_per_mol": -48.3}, {"hydrogen_bonds_given_to_the_outer_waters": 9, "hydrogen_bonds_taken_from_them": 1, "ωB97M-V_charge_on_them_e": 0.66, "B3LYP-D4_bonds_to_the_centre_Å": {"O": [1.679], "H₂O": [2.111, 2.119, 2.124, 2.131, 2.396]}, "ωB97M-V_chemical_potential_less_that_with_no_outer_waters_kJ_per_mol": -40.1}], "the_first_cluster's_B3LYP-D4_atoms_Å": "Mo 0.000 0.000 0.000; O -0.920 -1.741 0.792; O 0.303 1.579 -1.372; O -1.646 1.100 0.759; O 1.069 -1.260 -1.325; O -1.679 -0.480 -1.689; O 1.157 0.315 1.173; H -1.930 1.864 0.194; H 1.294 -0.877 -2.208; H -2.424 0.151 -1.705; H -0.788 -2.556 0.243; H -0.471 2.198 -1.480; H -1.884 -1.624 1.009; H 0.702 -2.179 -1.422; H 0.685 1.333 -2.251; H -2.093 -1.366 -1.640; H -2.434 0.537 0.998; O -3.393 -0.837 1.239; H -3.934 -0.935 2.059; H -4.003 -0.940 0.465; O -4.876 -1.089 -1.050; H -4.627 -0.268 -1.528; H -4.333 -1.781 -1.476; O 1.351 0.317 -3.509; H 0.577 0.063 -4.067; H 2.085 0.522 -4.108; O -1.979 2.900 -1.193; H -2.159 3.872 -1.199; H -2.701 2.456 -1.695; O -1.093 -0.463 -4.406; H -1.112 -1.372 -4.745; H -1.286 -0.540 -3.442; O -3.939 1.292 -2.314; H -3.829 1.188 -3.298; H -4.738 1.828 -2.194; O -3.409 0.959 -4.942; H -2.587 0.416 -4.867; H -4.043 0.398 -5.412; O -4.797 -1.076 3.590; H -5.563 -0.482 3.647; H -5.166 -1.961 3.740; O -2.917 -3.025 -2.051; H -3.342 -3.768 -1.592; H -3.077 -3.188 -2.995; O -2.365 5.610 -1.138; H -2.384 6.025 -2.015; H -3.200 5.881 -0.724; O -0.296 -3.526 -1.108; H -0.006 -4.468 -1.034; H -1.143 -3.513 -1.600; O 0.608 -6.087 -0.820; H -0.016 -6.683 -0.375; H 0.817 -6.535 -1.656"}], "notes_on_the_results": {"doubts": ["[MoO(H₂O)₅]²⁺: In a cluster with outer waters: It has an imaginary wavenumber of 143i cm⁻¹, which was counted as real, so it may not be a minimum."]}, "run_times": ["a search by a learned potential (OrbMol-v2, with a cheap continuum), with single points by B3LYP-D4 in C-PCM water in PySCF, 4 runs (3 to 20 atoms): 18 to 316 s each on 8 vCPUs (AMD EPYC, Intel Xeon).", "relaxation of the likeliest forms by B3LYP-D4 in C-PCM water, in PySCF, 5 runs (16 to 20 atoms): 394 to 682 s each on 8 vCPUs (AMD EPYC).", "a search by a learned potential (OrbMol-v2, with a cheap continuum), with single points and forces by B3LYP-D4 in C-PCM water in PySCF, 4 runs (19 to 20 atoms): 239 to 366 s each on 8 vCPUs (AMD EPYC, Intel Xeon).", "relaxation of the likeliest forms by B3LYP-D4 in C-PCM water, in PySCF (3 atoms): 17 s on 4 vCPUs (AMD EPYC).", "vibrations by B3LYP-D4 in C-PCM water, in PySCF, 2 runs (2 to 3 atoms): 5 to 7 s each on 4 vCPUs (AMD EPYC).", "def2-TZVPD single points in PySCF, in four functionals in SMD water, and in ωB97M-V also in C-PCM and a vacuum, 11 runs (2 to 17 atoms): 5 to 571 s each on 4 vCPUs (AMD EPYC, Intel Xeon).", "vibrations by B3LYP-D4 in C-PCM water, in PySCF, 3 runs (16 to 17 atoms): 208 to 411 s each on 16 vCPUs (AMD EPYC).", "a search of outer waters by a learned potential (OrbMol-v2, with a cheap continuum), 6 runs (52 to 53 atoms): 673 to 1,566 s each on 32 vCPUs (AMD EPYC, Intel Xeon).", "relaxation with outer waters by B3LYP-D4 in C-PCM water, in PySCF, 12 runs (52 to 53 atoms): 798 to 2,013 s each on 16 vCPUs (AMD EPYC, Intel Xeon).", "a search of outer waters by a learned potential (OrbMol-v2, with a cheap continuum), with a closed-shell stand-in for the centre, 6 runs (52 to 53 atoms): 836 to 1,684 s each on 32 vCPUs (AMD EPYC, Intel Xeon).", "vibrations with outer waters by B3LYP-D4 in C-PCM water, in PySCF, 15 runs (52 to 53 atoms): 1,398 to 2,744 s each on 32 vCPUs (AMD EPYC, Intel Xeon).", "def2-TZVPD single points in PySCF, in three functionals in SMD water, 6 runs (52 to 53 atoms): 1,274 to 1,626 s each on 16 vCPUs (AMD EPYC).", "relaxation by B3LYP-D4 in C-PCM water, in PySCF (2 atoms): 17 s on 4 vCPUs (AMD EPYC)."]}